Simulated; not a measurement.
{"formula": "Ca4NiGa3", "space_group": "Pmm2", "property": "electric field gradients and quadrupole couplings", "method": {"name": "r²SCAN", "program": "our DFT code", "known_error": "In our tests on 74 crystals, 83 quadrupole couplings of various elements lay typically 10% from the measured ones, and within 25% four times in five, though small ones can be far off."}, "notes": ["The gradients are for atoms at rest. Vzz is the tensor's principal value of largest size. A coupling is the size of eQVzz/h, for the isotope's tabulated quadrupole moment Q (Stone, IAEA, INDC(NDS)-0833, 2021). A site's number counts its element's sites in the structure's order.", "The gradient at Ni is less sure than the known error says. In our repeats of gradients over 0.3 × 10²¹ V/m² that passed our other checks, our DFT code's and VASP's sizes differed by over a quarter at 17 of 48 sites of Ni and 12 of 44 of Ir, against 4% of all others."], "caution": "Some of these results are doubtful; see the notes after them.", "values": {"sites": {"Ca1": {"Vzz_1e21_V_per_m2": -0.99, "asymmetry": 0.57, "isotope": "43Ca", "quadrupole_coupling_size_MHz": 0.976, "highest_NQR_line_MHz": 0.202}, "Ca2": {"Vzz_1e21_V_per_m2": -0.84, "asymmetry": 0.17, "isotope": "43Ca", "quadrupole_coupling_size_MHz": 0.829, "highest_NQR_line_MHz": 0.177}, "Ca3": {"Vzz_1e21_V_per_m2": 1.03, "asymmetry": 0.06, "isotope": "43Ca", "quadrupole_coupling_size_MHz": 1.02, "highest_NQR_line_MHz": 0.218}, "Ca4": {"Vzz_1e21_V_per_m2": 1.98, "asymmetry": 0.28, "isotope": "43Ca", "quadrupole_coupling_size_MHz": 1.95, "highest_NQR_line_MHz": 0.415}, "Ni": {"Vzz_1e21_V_per_m2": -1.75, "asymmetry": 0.81, "isotope": "61Ni", "quadrupole_coupling_size_MHz": 6.87, "highest_NQR_line_MHz": 3.8}, "Ga1": {"Vzz_1e21_V_per_m2": 7.04, "asymmetry": 0.77, "Vzz_axis": "along a", "isotope": "69Ga", "quadrupole_coupling_size_MHz": 29.1, "highest_NQR_line_MHz": 16.0}, "Ga2": {"Vzz_1e21_V_per_m2": 5.93, "asymmetry": 0.02, "Vzz_axis": "along a", "isotope": "69Ga", "quadrupole_coupling_size_MHz": 24.5, "highest_NQR_line_MHz": 12.3}, "Ga3": {"Vzz_1e21_V_per_m2": 6.0, "asymmetry": 0.04, "Vzz_axis": "along a", "isotope": "69Ga", "quadrupole_coupling_size_MHz": 24.8, "highest_NQR_line_MHz": 12.4}}}, "structure": {"cell": {"a": 4.229, "b": 4.269, "c": 11.14}, "sites": [["Ca", "1a", 0, 0, 0], ["Ca", "1b", 0, 0.5, 0.2933], ["Ca", "1c", 0.5, 0, 0.5121], ["Ca", "1d", 0.5, 0.5, 0.7913], ["Ni", "1a", 0, 0, 0.6921], ["Ga", "1b", 0, 0.5, 0.5974], ["Ga", "1c", 0.5, 0, 0.2162], ["Ga", "1d", 0.5, 0.5, 0.0793]], "relaxed_in": "r²SCAN", "starting_structure": "a calculated one from the Alexandria database"}, "ground_state": {"method": "r²SCAN", "program": "our DFT code", "energy_above_hull_meV_per_atom": 49, "magnetic_order": "none"}, "notes_on_the_results": {"notes": ["By Löwdin's projections, Ga1's p orbital along the axis of Vzz holds 0.86 electrons, and the two across it 0.97 each on average; Ga2's p orbital along the axis of Vzz holds 0.82 electrons, and the two across it 0.87 each on average; Ga3's p orbital along the axis of Vzz holds 0.83 electrons, and the two across it 0.87 each on average. These counts move charge from anions to cations, so they compare only between sites with like neighbours, and to about 0.03 electron. In our tests an imbalance of under 0.2 electron followed the gradient poorly.", "At Ca1, Ca2, Ca3, Ca4 and Ni, a coarser mesh of k-points may change the gradient by up to a quarter, or by 0.04 × 10²¹ V/m² where it is small.", "Where the asymmetry is near 1, Vzz's sign and axis say little."]}, "run_times": {"this_property": ["Our DFT code, r²SCAN single point with electric field gradients, 2 runs (8 atoms): 25 s (968 k-points) and 35 s (1,960 k-points) on 16 vCPUs (AMD EPYC).", "Our DFT code, r²SCAN single point (8 atoms, 432 k-points): 55 s on 4 vCPUs (AMD EPYC).", "Together these used 20 vCPU-minutes."]}}